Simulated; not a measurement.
{"formula": "Pt2InS3", "space_group": "P-3m1", "property": "plasma frequency and Fermi velocity", "method": {"name": "r²SCAN", "program": "Our DFT code and BoltzTraP2 26.3.1", "known_error": "In our tests on 28 metals, its plasma frequencies missed the measured ones by 13% in the median and were mostly too high, most of all in the magnets Fe and FeSn, at 1.7 and 2.6 times the measured."}, "notes": ["BoltzTraP2 interpolated the bands from 4954 irreducible k-points. The sums over the Fermi surface are at 300 K, without spin–orbit coupling. The plasma frequency is Drude's, unscreened. All electrons are taken to have one mean free path λ, which isn't calculated. Correlations that make electrons heavier are left out."], "values": {"plasma_frequency_eV": 2.51, "rms_fermi_velocity_1e5_m_per_s": 4.21, "resistivity_times_mean_free_path_1e-16_ohm_m2": 37.0, "lowest_plasma_frequency_eV": 2.31, "highest_plasma_frequency_eV": 2.6, "resistivity_times_mean_free_path_along_best_axis_1e-16_ohm_m2": 34.7, "resistivity_times_mean_free_path_along_worst_axis_1e-16_ohm_m2": 42.6}, "structure": {"cell": {"a": 7.231, "c": 5.167}, "sites": [["Pt", "1a", 0, 0, 0], ["Pt", "3e", 0.5, 0, 0], ["In", "2d", "1/3", "2/3", 0.377], ["S", "6i", 0.1727, 0.8273, 0.7728]], "relaxed_in": "r²SCAN", "starting_structure": "a calculated one, made by putting other elements into a structure from the Materials Project or the Crystallography Open Database and relaxing it with the learned potential PET-OMat"}, "ground_state": {"method": "r²SCAN", "program": "our DFT code", "energy_above_hull_meV_per_atom": 95, "magnetic_order": "none"}, "repeats": [{"of": "a sum over the Fermi surface", "report": ["Fermi surface at 300 K, on the structure that our DFT code relaxed, by BoltzTraP2 on VASP's bands in r²SCAN without spin–orbit coupling.", "The plasma frequency is 2.58 eV in the ab plane and 2.31 along c, with a root mean square of 2.49. The root-mean-square velocity is 4.20 × 10⁵ m/s. On its own k-mesh and at 300 K, this sum has 0.26 states per eV and atom at the Fermi level.", "With one mean free path for all electrons, the resistivity times that path is 35.1 × 10⁻¹⁶ Ω m² in the ab plane and 42.8 along c, with a harmonic mean of 37.3.", "Each run chooses its own uniform k-mesh, which here has 54,432 points, so part of any difference from another run may be the mesh's."], "run_times": {"this_calculation": ["BoltzTraP2, band interpolation and Boltzmann transport, 5 runs (12 atoms, 4 bands): from 4 s (53 irreducible k-points) to 27 s (2,054 irreducible k-points) on 4 vCPUs (AMD EPYC), summing to 44 s.", "BoltzTraP2, band interpolation and Boltzmann transport (12 atoms, 4 bands, 4,954 irreducible k-points): 88 s on 32 vCPUs (Intel Xeon)."]}}], "notes_on_the_results": {"notes": ["The plasma frequency is 2.60 eV in the ab plane and 2.31 along c, with a root mean square of 2.51. On their own k-mesh, these sums have 0.27 states per eV and atom at the Fermi level.", "The resistivity times λ is 34.7 × 10⁻¹⁶ Ω m² in the ab plane and 42.6 along c, with a harmonic mean of 37.0."]}, "run_times": {"this_property": ["Our DFT code, r²SCAN single point with band energies, 15 runs (12 atoms, 243 k-points): from 6 s (bands at 53 k-points) to 36 s (bands at 1,238 k-points) on 16 vCPUs, summing to 5.4 min.", "BoltzTraP2, band interpolation and Boltzmann transport, 5 runs (12 atoms, 4 bands): from 4 s (53 irreducible k-points) to 29 s (2,054 irreducible k-points) on 4 vCPUs (AMD EPYC), summing to 47 s.", "BoltzTraP2, band interpolation and Boltzmann transport (12 atoms, 4 bands, 4,954 irreducible k-points): 89 s on 32 vCPUs (Intel Xeon).", "Together these used 2.3 vCPU-hours."]}}